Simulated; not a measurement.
{"material": "Al₀.₁₈₇₅Ga₀.₈₁₂₅N/Al₀.₇₅Ga₀.₂₅N on AlN(0001)", "family": "junctions of wurtzite nitrides and oxides", "design": {"substrate": "AlN", "face": "0001", "first": "Al0.1875Ga0.8125N", "second": "Al0.75Ga0.25N"}, "junction": "Al₀.₁₈₇₅Ga₀.₈₁₂₅N/Al₀.₇₅Ga₀.₂₅N on AlN(0001)", "substrate": "AlN", "face": "0001", "method": "VASP. Each layer is strained to the substrate's lattice and relaxed in r²SCAN+rVV10. Its band edges are HSE06's, plus the shift that spin–orbit coupling gives the valence edge in r²SCAN. A superlattice of the two, relaxed in r²SCAN, lines them up. An alloy's conduction edge is the centre of its lowest unfolded valley.", "check_against_measurements": {"summary": "Against ten measured wurtzite junctions, all with GaN or ZnO as one side, changes in the barrier for holes were worse than predicting none. That comes from ScAlN on GaN, which missed a second-hand value (Jin et al., 2020, as quoted by Lonergan et al., 2026) by 0.79 eV. Our DFT code gives the same barrier within 0.01, and the cause is unchecked. Scandium was left out of these rules after that was seen. The other nine missed by 0.07 on average, where their measured barriers average only 0.11 and none is over 0.25, so they miss the bar too. Of four barriers for electrons, two came out at about half the measured value, and one at over twice it. Larger barriers are unchecked, and the gaps weren't scored.", "properties": {"barrier for electrons": {"bar": "missed, with only four measured junctions against the six needed, which were 0.18 eV off on barriers that average 0.33", "least_change_taken_as_resolved": "0.35 eV"}, "barrier for holes": {"bar": "missed, with an error in a change of 0.25 eV, or 0.09 without one junction with scandium, where predicting no change has 0.17 and the bar is half of that", "least_change_taken_as_resolved": "0.35 eV"}}, "failed": {"barrier for holes, counting one junction with scandium, which was then left out of the family": "an error in a change of 0.25 eV, against a bar of 0.09 and 0.17 for predicting no change"}}, "limits": "The atoms are at rest and the interfaces abrupt. Each layer is taken as coherent and uniform, whether or not it could be grown so. This method's gaps are mostly too small, by up to about 0.3 eV in cubic III–V compounds, 0.5 in cubic II–VI ones and 0.9 in ZnO, so it can close a narrow gap that is really open. On this polar face the layers' polarisation gives them fields. The barriers are the steps at the interfaces, without those. An alloy's small cell can split its top valence bands without any strain, which lifts its valence edge. The small cell also mixes the valleys, so the conduction edge can lie 0.3 eV above the cell's lowest level, and is then uncertain by about 0.1. The line-up is the mean over two cuts of the alloy's cell, of which the first is shown.", "definition": "A barrier is the step in energy that a carrier meets in passing from the first layer into the second, as the mean of the superlattice's two interfaces. For electrons it is the second layer's conduction edge less the first's, and for holes the first layer's valence edge less the second's.", "barriers_eV": {"HSE06": {"electrons": 0.732, "holes": 0.619}, "HSE06 with spin–orbit coupling": {"electrons": 0.732, "holes": 0.616}}, "alignment_as_calculated": "of type I, with both carriers in the first layer", "fields_along_0001_in_the_superlattices_layers_MV_per_cm": [-3.0, 2.9], "first_layer": {"material": "Al0.1875Ga0.8125N", "cell": "one special quasirandom structure of 32 atoms", "unstrained_a_by_Vegards_law_A": 3.167, "mean_strain_in_plane_percent": -2.05, "strain_along_growth_axis_percent": 1.1, "mean_tensile_stress_in_plane_GPa": -9.9, "mean_bond_lengths_A": {"Al–N": 1.876, "Ga–N": 1.926}, "band_gap_eV": {"HSE06": 3.694, "HSE06 with spin–orbit coupling": 3.693}, "HSE06_valleys_above_conduction_edge_eV": {"Γ": [0.0], "U": [1.72, 1.75, 1.72], "K": [2.28], "M": [2.92, 2.97, 2.92]}, "r2SCAN_splitting_of_top_two_valence_bands_by_strain_and_the_cells_low_symmetry_eV": 0.01, "structure_before_relaxing": {"cell_A": [[6.204, 0.0, 0.0], [-3.102, 5.373, 0.0], [0.0, 0.0, 10.413]], "symbols": ["Al", "N", "Ga", "N", "Ga", "N", "Ga", "N", "Ga", "N", "Ga", "N", "Ga", "N", "Ga", "N", "Al", "N", "Ga", "N", "Ga", "N", "Ga", "N", "Ga", "N", "Al", "N", "Ga", "N", "Ga", "N"], "positions_A": [[-0.0, 1.791, 1.302], [-0.0, 1.791, 3.254], [1.551, 0.895, 3.905], [1.551, 0.895, 0.651], [-0.0, 1.791, 6.508], [-0.0, 1.791, 8.46], [1.551, 0.895, 9.111], [1.551, 0.895, 5.857], [-1.551, 4.477, 1.302], [-1.551, 4.477, 3.254], [-0.0, 3.582, 3.905], [-0.0, 3.582, 0.651], [-1.551, 4.477, 6.508], [-1.551, 4.477, 8.46], [-0.0, 3.582, 9.111], [-0.0, 3.582, 5.857], [3.102, 1.791, 1.302], [3.102, 1.791, 3.254], [4.653, 0.895, 3.905], [4.653, 0.895, 0.651], [3.102, 1.791, 6.508], [3.102, 1.791, 8.46], [4.653, 0.895, 9.111], [4.653, 0.895, 5.857], [1.551, 4.477, 1.302], [1.551, 4.477, 3.254], [3.102, 3.582, 3.905], [3.102, 3.582, 0.651], [1.551, 4.477, 6.508], [1.551, 4.477, 8.46], [3.102, 3.582, 9.111], [3.102, 3.582, 5.857]]}, "structure_after_relaxing": {"cell_A": [[6.204, 0.0, 0.0], [-3.102, 5.373, 0.0], [0.0, 0.0, 10.397]], "symbols": ["Al", "N", "Ga", "N", "Ga", "N", "Ga", "N", "Ga", "N", "Ga", "N", "Ga", "N", "Ga", "N", "Al", "N", "Ga", "N", "Ga", "N", "Ga", "N", "Ga", "N", "Al", "N", "Ga", "N", "Ga", "N"], "positions_A": [[-0.0, 1.789, 1.3], [-0.0, 1.792, 3.18], [1.552, 0.903, 3.887], [1.554, 0.933, 0.688], [0.0, 1.788, 6.511], [-0.0, 1.788, 8.449], [1.553, 0.898, 9.13], [1.551, 0.898, 5.828], [-1.553, 4.476, 1.319], [-1.584, 4.458, 3.262], [-0.0, 3.575, 3.899], [0.0, 3.545, 0.663], [-1.558, 4.475, 6.495], [-1.553, 4.481, 8.443], [-0.0, 3.583, 9.116], [0.0, 3.579, 5.839], [3.102, 1.792, 1.312], [3.102, 1.831, 3.203], [4.652, 0.903, 3.887], [4.65, 0.933, 0.688], [3.102, 1.796, 6.498], [3.102, 1.791, 8.438], [4.651, 0.898, 9.13], [4.653, 0.898, 5.828], [1.553, 4.476, 1.319], [1.585, 4.458, 3.262], [3.102, 3.574, 3.89], [3.102, 3.542, 0.659], [1.558, 4.475, 6.495], [1.553, 4.481, 8.443], [3.102, 3.58, 9.119], [3.102, 3.579, 5.778]]}}, "second_layer": {"material": "Al0.75Ga0.25N", "cell": "one special quasirandom structure of 32 atoms", "unstrained_a_by_Vegards_law_A": 3.122, "mean_strain_in_plane_percent": -0.64, "strain_along_growth_axis_percent": 0.47, "mean_tensile_stress_in_plane_GPa": -2.9, "mean_bond_lengths_A": {"Al–N": 1.885, "Ga–N": 1.936}, "band_gap_eV": {"HSE06": 5.045, "HSE06 with spin–orbit coupling": 5.042}, "HSE06_valleys_above_conduction_edge_eV": {"Γ": [0.0], "U": [1.04, 1.05, 1.03], "K": [1.27], "M": [1.9, 1.92, 1.9]}, "r2SCAN_splitting_of_top_two_valence_bands_by_strain_and_the_cells_low_symmetry_eV": 0.013, "structure_before_relaxing": {"cell_A": [[6.204, 0.0, 0.0], [-3.102, 5.373, 0.0], [0.0, 0.0, 10.085]], "symbols": ["Al", "N", "Al", "N", "Al", "N", "Ga", "N", "Al", "N", "Ga", "N", "Al", "N", "Al", "N", "Al", "N", "Al", "N", "Al", "N", "Ga", "N", "Al", "N", "Al", "N", "Ga", "N", "Al", "N"], "positions_A": [[-0.0, 1.791, 1.261], [-0.0, 1.791, 3.152], [1.551, 0.895, 3.782], [1.551, 0.895, 0.63], [-0.0, 1.791, 6.303], [-0.0, 1.791, 8.194], [1.551, 0.895, 8.824], [1.551, 0.895, 5.673], [-1.551, 4.477, 1.261], [-1.551, 4.477, 3.152], [-0.0, 3.582, 3.782], [-0.0, 3.582, 0.63], [-1.551, 4.477, 6.303], [-1.551, 4.477, 8.194], [-0.0, 3.582, 8.824], [-0.0, 3.582, 5.673], [3.102, 1.791, 1.261], [3.102, 1.791, 3.152], [4.653, 0.895, 3.782], [4.653, 0.895, 0.63], [3.102, 1.791, 6.303], [3.102, 1.791, 8.194], [4.653, 0.895, 8.824], [4.653, 0.895, 5.673], [1.551, 4.477, 1.261], [1.551, 4.477, 3.152], [3.102, 3.582, 3.782], [3.102, 3.582, 0.63], [1.551, 4.477, 6.303], [1.551, 4.477, 8.194], [3.102, 3.582, 8.824], [3.102, 3.582, 5.673]]}, "structure_after_relaxing": {"cell_A": [[6.204, 0.0, 0.0], [-3.102, 5.373, 0.0], [0.0, 0.0, 10.094]], "symbols": ["Al", "N", "Al", "N", "Al", "N", "Ga", "N", "Al", "N", "Ga", "N", "Al", "N", "Al", "N", "Al", "N", "Al", "N", "Al", "N", "Ga", "N", "Al", "N", "Al", "N", "Ga", "N", "Al", "N"], "positions_A": [[0.001, 1.794, 1.264], [0.003, 1.752, 3.15], [1.551, 0.893, 3.774], [1.554, 0.898, 0.689], [0.001, 1.785, 6.287], [-0.001, 1.828, 8.176], [1.553, 0.898, 8.829], [1.551, 0.891, 5.681], [-1.554, 4.474, 1.252], [-1.586, 4.497, 3.14], [-0.002, 3.583, 3.773], [-0.003, 3.579, 0.644], [-1.557, 4.478, 6.299], [-1.554, 4.439, 8.198], [-0.007, 3.58, 8.833], [-0.033, 3.565, 5.714], [3.1, 1.797, 1.276], [3.099, 1.792, 3.172], [4.653, 0.896, 3.762], [4.65, 0.9, 0.701], [3.102, 1.793, 6.272], [3.102, 1.832, 8.163], [4.65, 0.906, 8.843], [4.654, 0.93, 5.659], [1.553, 4.471, 1.249], [1.585, 4.493, 3.144], [3.104, 3.582, 3.765], [3.105, 3.576, 0.64], [1.559, 4.478, 6.307], [1.553, 4.441, 8.259], [3.108, 3.578, 8.835], [3.137, 3.566, 5.654]]}}, "superlattice_before_relaxing": {"cell_A": [[6.204, 0.0, 0.0], [-3.102, 5.373, 0.0], [0.0, 0.0, 30.736]], "symbols": ["Al", "N", "Ga", "N", "Ga", "N", "Ga", "N", "Ga", "N", "Ga", "N", "Ga", "N", "Ga", "N", "Al", "N", "Ga", "N", "Ga", "N", "Ga", "N", "Ga", "N", "Al", "N", "Ga", "N", "Ga", "N", "Al", "N", "Ga", "N", "Ga", "N", "Ga", "N", "Al", "N", "Ga", "N", "Ga", "N", "Al", "N", "Al", "N", "Al", "N", "Al", "N", "Ga", "N", "Al", "N", "Ga", "N", "Al", "N", "Al", "N", "Al", "N", "Al", "N", "Al", "N", "Ga", "N", "Al", "N", "Al", "N", "Ga", "N", "Al", "N", "Al", "N", "Al", "N", "Al", "N", "Ga", "N", "Al", "N", "Al", "N", "Al", "N", "Al", "N"], "positions_A": [[-0.0, 1.789, 1.3], [-0.0, 1.792, 3.18], [1.552, 0.903, 3.887], [1.554, 0.933, 0.688], [0.0, 1.788, 6.511], [-0.0, 1.788, 8.449], [1.553, 0.898, 9.13], [1.551, 0.898, 5.828], [-1.553, 4.476, 1.319], [-1.584, 4.458, 3.262], [-0.0, 3.575, 3.899], [0.0, 3.545, 0.663], [-1.558, 4.475, 6.495], [-1.553, 4.481, 8.443], [-0.0, 3.583, 9.116], [0.0, 3.579, 5.839], [3.102, 1.792, 1.312], [3.102, 1.831, 3.203], [4.652, 0.903, 3.887], [4.65, 0.933, 0.688], [3.102, 1.796, 6.498], [3.102, 1.791, 8.438], [4.651, 0.898, 9.13], [4.653, 0.898, 5.828], [1.553, 4.476, 1.319], [1.585, 4.458, 3.262], [3.102, 3.574, 3.89], [3.102, 3.542, 0.659], [1.558, 4.475, 6.495], [1.553, 4.481, 8.443], [3.102, 3.58, 9.119], [3.102, 3.579, 5.778], [-0.0, 1.789, 11.697], [-0.0, 1.792, 13.578], [1.552, 0.903, 14.284], [1.554, 0.933, 11.086], [-1.553, 4.476, 11.717], [-1.584, 4.458, 13.659], [-0.0, 3.575, 14.297], [0.0, 3.545, 11.061], [3.102, 1.792, 11.71], [3.102, 1.831, 13.6], [4.652, 0.903, 14.284], [4.65, 0.933, 11.086], [1.553, 4.476, 11.717], [1.585, 4.458, 13.659], [3.102, 3.574, 14.287], [3.102, 3.542, 11.056], [0.001, 1.794, 16.861], [0.003, 1.752, 18.746], [1.551, 0.893, 19.37], [1.554, 0.898, 16.285], [0.001, 1.785, 21.883], [-0.001, 1.828, 23.772], [1.553, 0.898, 24.425], [1.551, 0.891, 21.277], [-1.554, 4.474, 16.848], [-1.586, 4.497, 18.736], [-0.002, 3.583, 19.369], [-0.003, 3.579, 16.24], [-1.557, 4.478, 21.895], [-1.554, 4.439, 23.794], [-0.007, 3.58, 24.429], [-0.033, 3.565, 21.31], [3.1, 1.797, 16.872], [3.099, 1.792, 18.768], [4.653, 0.896, 19.358], [4.65, 0.9, 16.297], [3.102, 1.793, 21.868], [3.102, 1.832, 23.759], [4.65, 0.906, 24.439], [4.654, 0.93, 21.255], [1.553, 4.471, 16.845], [1.585, 4.493, 18.74], [3.104, 3.582, 19.361], [3.105, 3.576, 16.236], [1.559, 4.478, 21.903], [1.553, 4.441, 23.855], [3.108, 3.578, 24.431], [3.137, 3.566, 21.251], [0.001, 1.794, 26.954], [0.003, 1.752, 28.84], [1.551, 0.893, 29.463], [1.554, 0.898, 26.379], [-1.554, 4.474, 26.941], [-1.586, 4.497, 28.829], [-0.002, 3.583, 29.462], [-0.003, 3.579, 26.334], [3.1, 1.797, 26.965], [3.099, 1.792, 28.862], [4.653, 0.896, 29.452], [4.65, 0.9, 26.39], [1.553, 4.471, 26.938], [1.585, 4.493, 28.833], [3.104, 3.582, 29.455], [3.105, 3.576, 26.33]]}, "superlattice_after_relaxing": {"cell_A": [[6.204, 0.0, 0.0], [-3.102, 5.373, 0.0], [0.0, 0.0, 30.736]], "symbols": ["Al", "N", "Ga", "N", "Ga", "N", "Ga", "N", "Ga", "N", "Ga", "N", "Ga", "N", "Ga", "N", "Al", "N", "Ga", "N", "Ga", "N", "Ga", "N", "Ga", "N", "Al", "N", "Ga", "N", "Ga", "N", "Al", "N", "Ga", "N", "Ga", "N", "Ga", "N", "Al", "N", "Ga", "N", "Ga", "N", "Al", "N", "Al", "N", "Al", "N", "Al", "N", "Ga", "N", "Al", "N", "Ga", "N", "Al", "N", "Al", "N", "Al", "N", "Al", "N", "Al", "N", "Ga", "N", "Al", "N", "Al", "N", "Ga", "N", "Al", "N", "Al", "N", "Al", "N", "Al", "N", "Ga", "N", "Al", "N", "Al", "N", "Al", "N", "Al", "N"], "positions_A": [[-0.0, 1.781, 1.282], [-0.0, 1.786, 3.171], [1.553, 0.903, 3.874], [1.552, 0.933, 0.645], [-0.0, 1.788, 6.504], [-0.0, 1.788, 8.454], [1.553, 0.896, 9.13], [1.551, 0.897, 5.826], [-1.562, 4.481, 1.305], [-1.587, 4.458, 3.255], [-0.0, 3.573, 3.881], [-0.0, 3.547, 0.689], [-1.558, 4.474, 6.489], [-1.553, 4.478, 8.448], [-0.0, 3.582, 9.12], [-0.0, 3.577, 5.833], [3.102, 1.793, 1.278], [3.102, 1.831, 3.184], [4.651, 0.903, 3.875], [4.651, 0.933, 0.643], [3.102, 1.795, 6.495], [3.102, 1.79, 8.445], [4.651, 0.896, 9.13], [4.653, 0.897, 5.826], [1.561, 4.482, 1.305], [1.587, 4.458, 3.255], [3.102, 3.571, 3.877], [3.102, 3.544, 0.618], [1.558, 4.474, 6.489], [1.553, 4.478, 8.448], [3.102, 3.579, 9.122], [3.102, 3.576, 5.775], [-0.0, 1.787, 11.704], [-0.0, 1.79, 13.593], [1.553, 0.903, 14.298], [1.554, 0.931, 11.097], [-1.553, 4.475, 11.728], [-1.585, 4.456, 13.68], [0.0, 3.572, 14.314], [0.0, 3.544, 11.075], [3.102, 1.79, 11.714], [3.102, 1.831, 13.614], [4.651, 0.903, 14.3], [4.65, 0.931, 11.097], [1.553, 4.475, 11.728], [1.585, 4.456, 13.68], [3.102, 3.571, 14.305], [3.102, 3.541, 11.07], [0.001, 1.785, 16.855], [0.002, 1.748, 18.738], [1.552, 0.893, 19.366], [1.552, 0.899, 16.254], [0.001, 1.787, 21.884], [0.0, 1.831, 23.772], [1.553, 0.899, 24.435], [1.551, 0.892, 21.272], [-1.56, 4.477, 16.834], [-1.588, 4.499, 18.722], [-0.003, 3.583, 19.361], [0.0, 3.577, 16.272], [-1.557, 4.479, 21.896], [-1.554, 4.44, 23.794], [-0.007, 3.581, 24.439], [-0.033, 3.566, 21.303], [3.101, 1.795, 16.851], [3.1, 1.791, 18.75], [4.652, 0.896, 19.357], [4.652, 0.899, 16.259], [3.102, 1.794, 21.872], [3.101, 1.834, 23.762], [4.65, 0.907, 24.444], [4.654, 0.932, 21.251], [1.56, 4.475, 16.838], [1.588, 4.496, 18.73], [3.105, 3.581, 19.356], [3.102, 3.574, 16.206], [1.559, 4.478, 21.906], [1.553, 4.441, 23.856], [3.109, 3.579, 24.44], [3.138, 3.566, 21.244], [0.0, 1.795, 26.969], [0.001, 1.754, 28.853], [1.552, 0.899, 29.48], [1.553, 0.899, 26.387], [-1.553, 4.476, 26.96], [-1.585, 4.499, 28.85], [0.0, 3.584, 29.489], [-0.003, 3.581, 26.342], [3.101, 1.798, 26.976], [3.101, 1.792, 28.869], [4.651, 0.899, 29.478], [4.651, 0.902, 26.393], [1.553, 4.475, 26.954], [1.585, 4.498, 28.846], [3.101, 3.581, 29.471], [3.105, 3.579, 26.338]]}, "run_times": ["r²SCAN+rVV10 relaxation of a strained layer in VASP, 2 runs (32 atoms): 926 to 1,366 s each on 16 vCPUs (AMD EPYC).", "r²SCAN and HSE06 levels of a strained layer in VASP, 2 runs (32 atoms): 957 to 1,935 s each on 16 vCPUs (Intel Xeon).", "r²SCAN levels of a strained layer, without and with spin–orbit coupling, in VASP, 2 runs (32 atoms): 460 to 1,033 s each on 16 vCPUs (AMD EPYC, Intel Xeon).", "r²SCAN relaxation of the superlattice in VASP, 2 runs (96 atoms): 993 to 1,215 s each on 60 vCPUs (AMD EPYC, Intel Xeon)."]}